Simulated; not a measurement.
{"material": "amorphous Ga₁O₀.₉₁N₀.₃₉ on GaN", "family": "amorphous insulators on GaN and silicon carbide", "design": {"channel": "GaN", "host": "Ga", "guest": null, "share": 0.2, "nitrogen": 0.3}, "what": "one periodic stack of amorphous Ga₁O₀.₉₁N₀.₃₉ and GaN(0001), with two interfaces", "formula": "Ga180H18N146O60", "method": "Quenched from the melt with the learned potential PET-MAD, and partly relaxed in r²SCAN with the channel's inner planes held. The barriers use this stack's line-up, HSE06 edges for the channel, and dielectric-dependent PBE0 edges for the vibrating glass. The channel is two mirrored halves, whose backs are capped with hydrogen and face each other across a gap.", "check_against_measurements": {"summary": "Barriers for holes were compared with 18 photoemission values from three groups, mostly of simple oxides on GaN. A change of insulator within one group's values was 0.63 eV off, against 1.03 eV for predicting no change, but among the metal oxides alone it was hardly better than predicting no change. Barriers for electrons failed the same check (1.6 eV off, no better than no change), and oxynitrides, the interface's own dipole and the other properties are unchecked.", "properties": {"barrier for holes": {"bar": "missed, with an error in a change of 0.63 eV, where 0.5 was allowed and predicting no change gives 1.03", "least_change_taken_as_resolved": "0.65 eV"}}, "failed": {"barrier for electrons": "an error in a change of 1.63 eV, against a bar of 0.50 and 1.60 for predicting no change"}}, "known_limit": "Against 12 measured cases on GaN and SiC, ten of this method's conduction edges were within about 0.8 eV, as often high as low. MgO's was about 3 eV too low, and that of an oxide of Al and Ti 1.5 eV too high. So a change in the barrier for electrons between insulators was no better than predicting none.", "caveats": ["By our own rule, a cell is partly crystallised if its cations' strongest Bragg peak is over half a perfect crystal's. Glassy ones have 0.15 to 0.4 of it, and some lie between.", "The hybrid's gaps of these glasses can miss those of real films by about 2 eV either way. Silica's is 9.9 eV against a measured 8.9 (Afanas'ev and Stesmans, 2000), and MgO's barriers on GaN are 2.3 eV for holes and 0.1 for electrons, against a measured 1.2 and 2.8 (Supardan and colleagues, 2019)."], "against_photoemission": "This very pair wasn't compared. In the check's Ga₂O₃ on GaN, the insulator's conduction edge over the channel's valence edge is 0.38 eV below one group's measured value, and the barrier for holes is within 0.1 eV of one group's measured value. Nitrogen moves the valence edge, and this design may miss by another amount.", "quench_ps": 13.8, "partly_crystallised": false, "strongest_bragg_peak_of_the_cations": 0.231, "barriers_ev": {"electrons": 0.199, "holes": -0.022}, "r2scan_gap_at_one_k_point_ev": 1.453, "largest_force_left_ev_angstrom": 0.076, "structure_from_learned_potential": {"lattice_angstrom": [[9.567, 5.524, 0.0], [-9.567, 5.524, 0.0], [0.0, 0.0, 48.503]], "sites_fractional": [["Ga", 0.9997, 0.5056, 0.576], ["Ga", 0.1671, 0.8362, 0.5764], ["Ga", 0.9977, 0.0053, 0.5739], ["Ga", 0.1677, 0.342, 0.5817], ["Ga", 0.3319, 0.6683, 0.5765], ["Ga", 0.3266, 0.1751, 0.5819], ["Ga", 0.5013, 0.5044, 0.5773], ["Ga", 0.6654, 0.8362, 0.5764], ["Ga", 0.4924, 0.0001, 0.5807], ["Ga", 0.6666, 0.3343, 0.5814], ["Ga", 0.8352, 0.6699, 0.5786], ["Ga", 0.8324, 0.1682, 0.5769], ["N", 0.1662, 0.6707, 0.5633], ["N", 0.3323, 0.0099, 0.5665], ["N", 0.1664, 0.1765, 0.5652], ["N", 0.3332, 0.5012, 0.565], ["N", 0.4986, 0.8381, 0.565], ["N", 0.4998, 0.3339, 0.5672], ["N", 0.6686, 0.6702, 0.565], ["N", 0.8289, 0.0013, 0.5632], ["N", 0.6617, 0.1669, 0.5665], ["N", 0.8278, 0.4999, 0.5655], ["N", 0.9991, 0.8351, 0.5642], ["N", 0.0007, 0.3364, 0.5657], ["Ga", 0.1667, 0.6673, 0.5239], ["Ga", 0.3341, 0.0024, 0.5257], ["Ga", 0.1685, 0.1696, 0.5252], ["Ga", 0.3326, 0.4992, 0.525], ["Ga", 0.4997, 0.8346, 0.5249], ["Ga", 0.5001, 0.3324, 0.526], ["Ga", 0.6672, 0.667, 0.5247], ["Ga", 0.8323, 0.0001, 0.5237], ["Ga", 0.6653, 0.1667, 0.5257], ["Ga", 0.8316, 0.4993, 0.5251], ["Ga", 0.9997, 0.8326, 0.5243], ["Ga", 0.0012, 0.3334, 0.5252], ["N", 0.0, 0.5, 0.5117], ["N", 0.1667, 0.8333, 0.5117], ["N", 0.0, 0.0, 0.5117], ["N", 0.1667, 0.3333, 0.5117], ["N", 0.3333, 0.6667, 0.5117], ["N", 0.3333, 0.1667, 0.5117], ["N", 0.5, 0.5, 0.5117], ["N", 0.6667, 0.8333, 0.5117], ["N", 0.5, 0.0, 0.5117], ["N", 0.6667, 0.3333, 0.5117], ["N", 0.8333, 0.6667, 0.5117], ["N", 0.8333, 0.1667, 0.5117], ["Ga", 0.0, 0.5, 0.4714], ["Ga", 0.1667, 0.8333, 0.4714], ["Ga", 0.0, 0.0, 0.4714], ["Ga", 0.1667, 0.3333, 0.4714], ["Ga", 0.3333, 0.6667, 0.4714], ["Ga", 0.3333, 0.1667, 0.4714], ["Ga", 0.5, 0.5, 0.4714], ["Ga", 0.6667, 0.8333, 0.4714], ["Ga", 0.5, 0.0, 0.4714], ["Ga", 0.6667, 0.3333, 0.4714], ["Ga", 0.8333, 0.6667, 0.4714], ["Ga", 0.8333, 0.1667, 0.4714], ["N", 0.1667, 0.6667, 0.4582], ["N", 0.3333, 1.0, 0.4582], ["N", 0.1667, 0.1667, 0.4582], ["N", 0.3333, 0.5, 0.4582], ["N", 0.5, 0.8333, 0.4582], ["N", 0.5, 0.3333, 0.4582], ["N", 0.6667, 0.6667, 0.4582], ["N", 0.8333, 1.0, 0.4582], ["N", 0.6667, 0.1667, 0.4582], ["N", 0.8333, 0.5, 0.4582], ["N", 0.0, 0.8333, 0.4582], ["N", 1.0, 0.3333, 0.4582], ["Ga", 0.1667, 0.6667, 0.4178], ["Ga", 0.3333, 1.0, 0.4178], ["Ga", 0.1667, 0.1667, 0.4178], ["Ga", 0.3333, 0.5, 0.4178], ["Ga", 0.5, 0.8333, 0.4178], ["Ga", 0.5, 0.3333, 0.4178], ["Ga", 0.6667, 0.6667, 0.4178], ["Ga", 0.8333, 1.0, 0.4178], ["Ga", 0.6667, 0.1667, 0.4178], ["Ga", 0.8333, 0.5, 0.4178], ["Ga", 0.0, 0.8333, 0.4178], ["Ga", 1.0, 0.3333, 0.4178], ["N", 0.0, 0.5, 0.4046], ["N", 0.1667, 0.8333, 0.4046], ["N", 0.0, 0.0, 0.4046], ["N", 0.1667, 0.3333, 0.4046], ["N", 0.3333, 0.6667, 0.4046], ["N", 0.3333, 0.1667, 0.4046], ["N", 0.5, 0.5, 0.4046], ["N", 0.6667, 0.8333, 0.4046], ["N", 0.5, 0.0, 0.4046], ["N", 0.6667, 0.3333, 0.4046], ["N", 0.8333, 0.6667, 0.4046], ["N", 0.8333, 0.1667, 0.4046], ["Ga", 0.0, 0.5, 0.3643], ["Ga", 0.1667, 0.8333, 0.3643], ["Ga", 0.0, 0.0, 0.3643], ["Ga", 0.1667, 0.3333, 0.3643], ["Ga", 0.3333, 0.6667, 0.3643], ["Ga", 0.3333, 0.1667, 0.3643], ["Ga", 0.5, 0.5, 0.3643], ["Ga", 0.6667, 0.8333, 0.3643], ["Ga", 0.5, 0.0, 0.3643], ["Ga", 0.6667, 0.3333, 0.3643], ["Ga", 0.8333, 0.6667, 0.3643], ["Ga", 0.8333, 0.1667, 0.3643], ["N", 0.1667, 0.6667, 0.3511], ["N", 0.3333, 1.0, 0.3511], ["N", 0.1667, 0.1667, 0.3511], ["N", 0.3333, 0.5, 0.3511], ["N", 0.5, 0.8333, 0.3511], ["N", 0.5, 0.3333, 0.3511], ["N", 0.6667, 0.6667, 0.3511], ["N", 0.8333, 1.0, 0.3511], ["N", 0.6667, 0.1667, 0.3511], ["N", 0.8333, 0.5, 0.3511], ["N", 0.0, 0.8333, 0.3511], ["N", 1.0, 0.3333, 0.3511], ["H", 0.3333, 1.0, 0.3301], ["H", 0.1667, 0.1667, 0.3301], ["H", 0.3333, 0.5, 0.3301], ["H", 0.5, 0.8333, 0.3301], ["H", 0.6667, 0.6667, 0.3301], ["H", 0.6667, 0.1667, 0.3301], ["H", 0.8333, 0.5, 0.3301], ["H", 0.0, 0.8333, 0.3301], ["H", 1.0, 0.3333, 0.3301], ["Ga", 0.0023, 0.4972, 0.9978], ["Ga", 0.1701, 0.8298, 1.0], ["Ga", 0.0067, 0.9961, 0.999], ["Ga", 0.1699, 0.3292, 0.9993], ["Ga", 0.3338, 0.66, 0.0024], ["Ga", 0.3383, 0.1584, 0.9996], ["Ga", 0.5031, 0.4982, 0.0005], ["Ga", 0.6725, 0.8245, 0.0021], ["Ga", 0.5027, 0.9883, 0.0023], ["Ga", 0.6687, 0.3283, 0.9996], ["Ga", 0.8349, 0.6604, 0.0003], ["Ga", 0.8344, 0.159, 1.0], ["N", 0.1673, 0.6624, 0.0136], ["N", 0.3368, 0.9936, 0.0141], ["N", 0.172, 0.1637, 0.0125], ["N", 0.3338, 0.4928, 0.0135], ["N", 0.5045, 0.8233, 0.0147], ["N", 0.5017, 0.3292, 0.013], ["N", 0.67, 0.6591, 0.0143], ["N", 0.8393, 0.9953, 0.0132], ["N", 0.6697, 0.1618, 0.0129], ["N", 0.8341, 0.4937, 0.0128], ["N", 0.0018, 0.8291, 0.0127], ["N", 0.0015, 0.3288, 0.0116], ["Ga", 0.166, 0.6661, 0.0535], ["Ga", 0.3333, 0.9993, 0.0539], ["Ga", 0.1676, 0.1665, 0.0531], ["Ga", 0.3332, 0.4986, 0.0538], ["Ga", 0.5005, 0.8321, 0.0545], ["Ga", 0.5002, 0.3326, 0.0533], ["Ga", 0.6671, 0.6654, 0.0542], ["Ga", 0.8348, 0.9999, 0.0536], ["Ga", 0.6675, 0.1667, 0.0535], ["Ga", 0.8336, 0.499, 0.0531], ["Ga", 0.0003, 0.8331, 0.0533], ["Ga", 0.0004, 0.3335, 0.0527], ["N", 0.0, 0.5, 0.0667], ["N", 0.1667, 0.8333, 0.0667], ["N", 0.0, 0.0, 0.0667], ["N", 0.1667, 0.3333, 0.0667], ["N", 0.3333, 0.6667, 0.0667], ["N", 0.3333, 0.1667, 0.0667], ["N", 0.5, 0.5, 0.0667], ["N", 0.6667, 0.8333, 0.0667], ["N", 0.5, 0.0, 0.0667], ["N", 0.6667, 0.3333, 0.0667], ["N", 0.8333, 0.6667, 0.0667], ["N", 0.8333, 0.1667, 0.0667], ["Ga", 0.0, 0.5, 0.1071], ["Ga", 0.1667, 0.8333, 0.1071], ["Ga", 0.0, 0.0, 0.1071], ["Ga", 0.1667, 0.3333, 0.1071], ["Ga", 0.3333, 0.6667, 0.1071], ["Ga", 0.3333, 0.1667, 0.1071], ["Ga", 0.5, 0.5, 0.1071], ["Ga", 0.6667, 0.8333, 0.1071], ["Ga", 0.5, 0.0, 0.1071], ["Ga", 0.6667, 0.3333, 0.1071], ["Ga", 0.8333, 0.6667, 0.1071], ["Ga", 0.8333, 0.1667, 0.1071], ["N", 0.1667, 0.6667, 0.1203], ["N", 0.3333, 1.0, 0.1203], ["N", 0.1667, 0.1667, 0.1203], ["N", 0.3333, 0.5, 0.1203], ["N", 0.5, 0.8333, 0.1203], ["N", 0.5, 0.3333, 0.1203], ["N", 0.6667, 0.6667, 0.1203], ["N", 0.8333, 1.0, 0.1203], ["N", 0.6667, 0.1667, 0.1203], ["N", 0.8333, 0.5, 0.1203], ["N", 0.0, 0.8333, 0.1203], ["N", 1.0, 0.3333, 0.1203], ["Ga", 0.1667, 0.6667, 0.1606], ["Ga", 0.3333, 1.0, 0.1606], ["Ga", 0.1667, 0.1667, 0.1606], ["Ga", 0.3333, 0.5, 0.1606], ["Ga", 0.5, 0.8333, 0.1606], ["Ga", 0.5, 0.3333, 0.1606], ["Ga", 0.6667, 0.6667, 0.1606], ["Ga", 0.8333, 1.0, 0.1606], ["Ga", 0.6667, 0.1667, 0.1606], ["Ga", 0.8333, 0.5, 0.1606], ["Ga", 0.0, 0.8333, 0.1606], ["Ga", 1.0, 0.3333, 0.1606], ["N", 0.0, 0.5, 0.1738], ["N", 0.1667, 0.8333, 0.1738], ["N", 0.0, 0.0, 0.1738], ["N", 0.1667, 0.3333, 0.1738], ["N", 0.3333, 0.6667, 0.1738], ["N", 0.3333, 0.1667, 0.1738], ["N", 0.5, 0.5, 0.1738], ["N", 0.6667, 0.8333, 0.1738], ["N", 0.5, 0.0, 0.1738], ["N", 0.6667, 0.3333, 0.1738], ["N", 0.8333, 0.6667, 0.1738], ["N", 0.8333, 0.1667, 0.1738], ["Ga", 0.0, 0.5, 0.2142], ["Ga", 0.1667, 0.8333, 0.2142], ["Ga", 0.0, 0.0, 0.2142], ["Ga", 0.1667, 0.3333, 0.2142], ["Ga", 0.3333, 0.6667, 0.2142], ["Ga", 0.3333, 0.1667, 0.2142], ["Ga", 0.5, 0.5, 0.2142], ["Ga", 0.6667, 0.8333, 0.2142], ["Ga", 0.5, 0.0, 0.2142], ["Ga", 0.6667, 0.3333, 0.2142], ["Ga", 0.8333, 0.6667, 0.2142], ["Ga", 0.8333, 0.1667, 0.2142], ["N", 0.1667, 0.6667, 0.2274], ["N", 0.3333, 1.0, 0.2274], ["N", 0.1667, 0.1667, 0.2274], ["N", 0.3333, 0.5, 0.2274], ["N", 0.5, 0.8333, 0.2274], ["N", 0.5, 0.3333, 0.2274], ["N", 0.6667, 0.6667, 0.2274], ["N", 0.8333, 1.0, 0.2274], ["N", 0.6667, 0.1667, 0.2274], ["N", 0.8333, 0.5, 0.2274], ["N", 0.0, 0.8333, 0.2274], ["N", 1.0, 0.3333, 0.2274], ["H", 0.3333, 1.0, 0.2484], ["H", 0.1667, 0.1667, 0.2484], ["H", 0.3333, 0.5, 0.2484], ["H", 0.5, 0.8333, 0.2484], ["H", 0.6667, 0.6667, 0.2484], ["H", 0.6667, 0.1667, 0.2484], ["H", 0.8333, 0.5, 0.2484], ["H", 0.0, 0.8333, 0.2484], ["H", 1.0, 0.3333, 0.2484], ["O", 0.8334, 0.1228, 0.9615], ["Ga", 0.7642, 0.0528, 0.7529], ["Ga", 0.0271, 0.3405, 0.8403], ["Ga", 0.1988, 0.5005, 0.7329], ["O", 0.7999, 0.6306, 0.7738], ["N", 0.2625, 0.0838, 0.8327], ["Ga", 0.863, 0.6573, 0.8849], ["Ga", 0.2705, 0.2405, 0.7325], ["Ga", 0.1461, 0.5173, 0.6356], ["N", 0.175, 0.3584, 0.6226], ["O", 0.3618, 0.0378, 0.7793], ["N", 0.0207, 0.9257, 0.804], ["O", 0.686, 0.3362, 0.6212], ["O", 0.0441, 0.3869, 0.7106], ["Ga", 0.7401, 0.3225, 0.8569], ["Ga", 0.3017, 0.8071, 0.6334], ["Ga", 0.1105, 0.1526, 0.6351], ["O", 0.0471, 0.0263, 0.9601], ["N", 0.5096, 0.9627, 0.9634], ["Ga", 0.5192, 0.1221, 0.9485], ["Ga", 0.0012, 0.6664, 0.9473], ["O", 0.4961, 0.308, 0.8031], ["Ga", 0.6736, 0.1203, 0.698], ["N", 0.2527, 0.6961, 0.7423], ["N", 0.4247, 0.2137, 0.7292], ["N", 0.0137, 0.7561, 0.8576], ["Ga", 0.0902, 0.9621, 0.6909], ["O", 0.5684, 0.852, 0.9186], ["Ga", 0.2228, 0.6512, 0.7821], ["Ga", 0.4045, 0.0299, 0.8369], ["O", 0.4902, 0.7109, 0.7088], ["Ga", 0.4571, 0.5902, 0.8192], ["Ga", 0.6722, 0.4807, 0.8008], ["Ga", 0.701, 0.0286, 0.8436], ["O", 0.4115, 0.618, 0.8562], ["Ga", 0.4851, 0.338, 0.9496], ["Ga", 0.6749, 0.6775, 0.6312], ["N", 0.2057, 0.8936, 0.7003], ["O", 0.9456, 0.007, 0.8531], ["Ga", 0.0116, 0.167, 0.9459], ["O", 0.6964, 0.8171, 0.9637], ["O", 0.9474, 0.5809, 0.725], ["O", 0.5073, 0.9921, 0.7147], ["N", 0.7528, 0.4642, 0.8791], ["Ga", 0.8763, 0.2221, 0.6479], ["O", 0.4258, 0.3796, 0.8646], ["O", 0.1532, 0.458, 0.7715], ["Ga", 0.0015, 0.2014, 0.7023], ["O", 0.7358, 0.3103, 0.7055], ["N", 0.4798, 0.9809, 0.6212], ["O", 0.0642, 0.8543, 0.7516], ["Ga", 0.5652, 0.329, 0.7005], ["N", 0.6424, 0.5191, 0.713], ["Ga", 0.1255, 0.7562, 0.7269], ["Ga", 0.7807, 0.6606, 0.6895], ["N", 0.6891, 0.656, 0.9029], ["Ga", 0.9722, 0.9452, 0.7378], ["O", 0.8347, 0.6609, 0.9613], ["Ga", 0.4712, 0.9093, 0.8922], ["Ga", 0.9595, 0.1397, 0.8775], ["O", 0.661, 0.6852, 0.6676], ["Ga", 0.5536, 0.7136, 0.8932], ["Ga", 0.6486, 0.9737, 0.6311], ["O", 0.0006, 0.5193, 0.6136], ["O", 0.0256, 0.2149, 0.8119], ["O", 0.8179, 0.1856, 0.7789], ["Ga", 0.9169, 0.454, 0.6949], ["O", 0.8132, 0.1003, 0.7165], ["N", 0.3594, 0.1488, 0.9598], ["O", 0.0914, 0.9889, 0.6547], ["O", 0.5811, 0.9083, 0.7598], ["O", 0.8773, 0.9819, 0.7639], ["O", 0.214, 0.1998, 0.7711], ["Ga", 0.3045, 0.4454, 0.8772], ["O", 0.5179, 0.5219, 0.6158], ["Ga", 0.9921, 0.6001, 0.8322], ["N", 0.8439, 0.6778, 0.6191], ["O", 0.4783, 0.3152, 0.9121], ["O", 0.5227, 0.0828, 0.9109], ["O", 0.997, 0.0017, 0.6114], ["Ga", 0.4889, 0.2159, 0.7667], ["O", 0.3057, 0.2116, 0.6198], ["N", 0.33, 0.8672, 0.8608], ["N", 0.8081, 0.4332, 0.8209], ["O", 0.1726, 0.3333, 0.9593], ["Ga", 0.1925, 0.0017, 0.9436], ["O", 0.6212, 0.5979, 0.8175], ["O", 0.5582, 0.0329, 0.8198], ["O", 0.8182, 0.1319, 0.6141], ["Ga", 0.5598, 0.1615, 0.6439], ["O", 0.2988, 0.7905, 0.9112], ["Ga", 0.7622, 0.5159, 0.7423], ["O", 0.9054, 0.8342, 0.7052], ["O", 0.9483, 0.4033, 0.6586], ["Ga", 0.448, 0.8147, 0.7301], ["O", 0.2338, 0.013, 0.9036], ["Ga", 0.792, 0.323, 0.7891], ["Ga", 0.1748, 0.3234, 0.7893], ["Ga", 0.3378, 0.5088, 0.9444], ["Ga", 0.9745, 0.7633, 0.7838], ["Ga", 0.2984, 0.6952, 0.8437], ["Ga", 0.0628, 0.9385, 0.8431], ["Ga", 0.4199, 0.1513, 0.8929], ["O", 0.9431, 0.101, 0.9129], ["Ga", 0.6825, 0.6612, 0.9436], ["Ga", 0.9121, 0.0174, 0.8041], ["N", 0.4761, 0.1836, 0.6748], ["N", 0.1733, 0.8322, 0.9602], ["Ga", 0.1729, 0.8206, 0.8875], ["O", 0.6384, 0.3076, 0.9608], ["N", 0.6803, 0.3599, 0.7662], ["O", 0.6622, 0.8288, 0.6156], ["N", 0.1152, 0.5354, 0.8402], ["Ga", 0.2133, 0.0492, 0.7926], ["O", 0.128, 0.306, 0.8682], ["O", 0.9972, 0.1726, 0.6643], ["Ga", 0.33, 0.8067, 0.9483], ["O", 0.5994, 0.8888, 0.8687], ["Ga", 0.379, 0.0515, 0.7039], ["O", 0.3096, 0.6632, 0.6135], ["O", 0.081, 0.6846, 0.7966], ["N", 0.0955, 0.1092, 0.7158], ["O", 0.3182, 0.429, 0.7277], ["N", 0.386, 0.7142, 0.8058], ["O", 0.3882, 0.421, 0.6728], ["Ga", 0.5884, 0.4613, 0.8876], ["Ga", 0.8535, 0.5088, 0.635], ["N", 0.5058, 0.5089, 0.9605], ["O", 0.2052, 0.6692, 0.6591], ["Ga", 0.6702, 0.9558, 0.948], ["O", 0.0086, 0.7187, 0.9111], ["O", 0.1665, 0.842, 0.615], ["O", 0.3116, 0.4032, 0.816], ["O", 0.9981, 0.5136, 0.9608], ["Ga", 0.3621, 0.3951, 0.6362], ["Ga", 0.3755, 0.2842, 0.8313], ["Ga", 0.0131, 0.8534, 0.6275], ["N", 0.6916, 0.1022, 0.6605], ["Ga", 0.547, 0.89, 0.7971], ["O", 0.5259, 0.1864, 0.8602], ["O", 0.8637, 0.5689, 0.6716], ["N", 0.3822, 0.5493, 0.9081], ["Ga", 0.4803, 0.5483, 0.7006], ["N", 0.839, 0.2102, 0.8566], ["O", 0.3291, 0.6515, 0.9639], ["O", 0.7249, 0.9365, 0.8134]]}, "structure_after_r2scan": {"lattice_angstrom": [[9.567, 5.524, 0.0], [-9.567, 5.524, 0.0], [0.0, 0.0, 48.503]], "sites_fractional": [["Ga", 0.9998, 0.5066, 0.5763], ["Ga", 0.1667, 0.837, 0.5768], ["Ga", 0.9977, 0.006, 0.5743], ["Ga", 0.1672, 0.3426, 0.5819], ["Ga", 0.3321, 0.6691, 0.5767], ["Ga", 0.3266, 0.1762, 0.582], ["Ga", 0.5015, 0.5051, 0.5777], ["Ga", 0.6653, 0.8372, 0.5767], ["Ga", 0.4923, 0.0012, 0.5808], ["Ga", 0.667, 0.3349, 0.5814], ["Ga", 0.835, 0.6709, 0.5788], ["Ga", 0.8326, 0.1691, 0.5771], ["N", 0.1663, 0.6717, 0.5634], ["N", 0.3319, 0.0104, 0.5665], ["N", 0.1663, 0.177, 0.5653], ["N", 0.3334, 0.5019, 0.5652], ["N", 0.4986, 0.8389, 0.5651], ["N", 0.5001, 0.3349, 0.5673], ["N", 0.6684, 0.6711, 0.5651], ["N", 0.8291, 0.0021, 0.5633], ["N", 0.662, 0.1678, 0.5665], ["N", 0.8282, 0.501, 0.5655], ["N", 0.9992, 0.836, 0.5643], ["N", 0.0006, 0.3376, 0.5657], ["Ga", 0.1667, 0.6674, 0.5241], ["Ga", 0.334, 0.0025, 0.5258], ["Ga", 0.1685, 0.1697, 0.5253], ["Ga", 0.3326, 0.4993, 0.5252], ["Ga", 0.4997, 0.8347, 0.525], ["Ga", 0.5, 0.3325, 0.5262], ["Ga", 0.6672, 0.6671, 0.5248], ["Ga", 0.8323, 0.0001, 0.5239], ["Ga", 0.6652, 0.1668, 0.5258], ["Ga", 0.8316, 0.4995, 0.5252], ["Ga", 0.9998, 0.8327, 0.5244], ["Ga", 0.0012, 0.3336, 0.5253], ["N", 0.0, 0.5, 0.5117], ["N", 0.1667, 0.8333, 0.5117], ["N", 0.0, 0.0, 0.5117], ["N", 0.1667, 0.3333, 0.5117], ["N", 0.3333, 0.6667, 0.5117], ["N", 0.3333, 0.1667, 0.5117], ["N", 0.5, 0.5, 0.5117], ["N", 0.6667, 0.8333, 0.5117], ["N", 0.5, 0.0, 0.5117], ["N", 0.6667, 0.3333, 0.5117], ["N", 0.8333, 0.6667, 0.5117], ["N", 0.8333, 0.1667, 0.5117], ["Ga", 0.0, 0.5, 0.4714], ["Ga", 0.1667, 0.8333, 0.4714], ["Ga", 0.0, 0.0, 0.4714], ["Ga", 0.1667, 0.3333, 0.4714], ["Ga", 0.3333, 0.6667, 0.4714], ["Ga", 0.3333, 0.1667, 0.4714], ["Ga", 0.5, 0.5, 0.4714], ["Ga", 0.6667, 0.8333, 0.4714], ["Ga", 0.5, 0.0, 0.4714], ["Ga", 0.6667, 0.3333, 0.4714], ["Ga", 0.8333, 0.6667, 0.4714], ["Ga", 0.8333, 0.1667, 0.4714], ["N", 0.1667, 0.6667, 0.4582], ["N", 0.3333, 1.0, 0.4582], ["N", 0.1667, 0.1667, 0.4582], ["N", 0.3333, 0.5, 0.4582], ["N", 0.5, 0.8333, 0.4582], ["N", 0.5, 0.3333, 0.4582], ["N", 0.6667, 0.6667, 0.4582], ["N", 0.8333, 1.0, 0.4582], ["N", 0.6667, 0.1667, 0.4582], ["N", 0.8333, 0.5, 0.4582], ["N", 0.0, 0.8333, 0.4582], ["N", 1.0, 0.3333, 0.4582], ["Ga", 0.1667, 0.6667, 0.4178], ["Ga", 0.3333, 1.0, 0.4178], ["Ga", 0.1667, 0.1667, 0.4178], ["Ga", 0.3333, 0.5, 0.4178], ["Ga", 0.5, 0.8333, 0.4178], ["Ga", 0.5, 0.3333, 0.4178], ["Ga", 0.6667, 0.6667, 0.4178], ["Ga", 0.8333, 1.0, 0.4178], ["Ga", 0.6667, 0.1667, 0.4178], ["Ga", 0.8333, 0.5, 0.4178], ["Ga", 0.0, 0.8333, 0.4178], ["Ga", 1.0, 0.3333, 0.4178], ["N", 0.0, 0.5, 0.4046], ["N", 0.1667, 0.8333, 0.4046], ["N", 0.0, 0.0, 0.4046], ["N", 0.1667, 0.3333, 0.4046], ["N", 0.3333, 0.6667, 0.4046], ["N", 0.3333, 0.1667, 0.4046], ["N", 0.5, 0.5, 0.4046], ["N", 0.6667, 0.8333, 0.4046], ["N", 0.5, 0.0, 0.4046], ["N", 0.6667, 0.3333, 0.4046], ["N", 0.8333, 0.6667, 0.4046], ["N", 0.8333, 0.1667, 0.4046], ["Ga", 0.0, 0.5, 0.3643], ["Ga", 0.1667, 0.8333, 0.3643], ["Ga", 0.0, 0.0, 0.3643], ["Ga", 0.1667, 0.3333, 0.3643], ["Ga", 0.3333, 0.6667, 0.3643], ["Ga", 0.3333, 0.1667, 0.3643], ["Ga", 0.5, 0.5, 0.3643], ["Ga", 0.6667, 0.8333, 0.3643], ["Ga", 0.5, 0.0, 0.3643], ["Ga", 0.6667, 0.3333, 0.3643], ["Ga", 0.8333, 0.6667, 0.3643], ["Ga", 0.8333, 0.1667, 0.3643], ["N", 0.1667, 0.6667, 0.3511], ["N", 0.3333, 1.0, 0.3511], ["N", 0.1667, 0.1667, 0.3511], ["N", 0.3333, 0.5, 0.3511], ["N", 0.5, 0.8333, 0.3511], ["N", 0.5, 0.3333, 0.3511], ["N", 0.6667, 0.6667, 0.3511], ["N", 0.8333, 1.0, 0.3511], ["N", 0.6667, 0.1667, 0.3511], ["N", 0.8333, 0.5, 0.3511], ["N", 0.0, 0.8333, 0.3511], ["N", 1.0, 0.3333, 0.3511], ["H", 0.3333, 1.0, 0.3301], ["H", 0.1667, 0.1667, 0.3301], ["H", 0.3333, 0.5, 0.3301], ["H", 0.5, 0.8333, 0.3301], ["H", 0.6667, 0.6667, 0.3301], ["H", 0.6667, 0.1667, 0.3301], ["H", 0.8333, 0.5, 0.3301], ["H", 0.0, 0.8333, 0.3301], ["H", 1.0, 0.3333, 0.3301], ["Ga", 0.0012, 0.4991, 0.9978], ["Ga", 0.1689, 0.8314, 0.9998], ["Ga", 0.0053, 0.9976, 0.9988], ["Ga", 0.1687, 0.3307, 0.999], ["Ga", 0.333, 0.6616, 0.0022], ["Ga", 0.3369, 0.1599, 0.9995], ["Ga", 0.502, 0.4998, 0.0004], ["Ga", 0.6717, 0.8262, 0.0018], ["Ga", 0.5012, 0.9898, 0.0021], ["Ga", 0.6676, 0.3296, 0.9994], ["Ga", 0.8333, 0.6618, 0.0001], ["Ga", 0.8332, 0.1605, 0.9999], ["N", 0.1669, 0.6642, 0.0136], ["N", 0.3358, 0.9952, 0.0141], ["N", 0.1707, 0.1651, 0.0125], ["N", 0.3327, 0.4943, 0.0134], ["N", 0.5039, 0.8248, 0.0146], ["N", 0.5009, 0.3307, 0.013], ["N", 0.6691, 0.6609, 0.0142], ["N", 0.8385, 0.9967, 0.0132], ["N", 0.6686, 0.1632, 0.0129], ["N", 0.8328, 0.4952, 0.0128], ["N", 0.0004, 0.8306, 0.0127], ["N", 0.0006, 0.3304, 0.0116], ["Ga", 0.166, 0.6664, 0.0534], ["Ga", 0.3332, 0.9994, 0.0538], ["Ga", 0.1674, 0.1667, 0.053], ["Ga", 0.333, 0.4987, 0.0537], ["Ga", 0.5005, 0.8322, 0.0543], ["Ga", 0.5001, 0.3328, 0.0532], ["Ga", 0.6671, 0.6656, 0.054], ["Ga", 0.8347, 0.9999, 0.0535], ["Ga", 0.6674, 0.167, 0.0534], ["Ga", 0.8333, 0.4992, 0.053], ["Ga", 0.0001, 0.8333, 0.0532], ["Ga", 0.0003, 0.3336, 0.0526], ["N", 0.0, 0.5, 0.0667], ["N", 0.1667, 0.8333, 0.0667], ["N", 0.0, 0.0, 0.0667], ["N", 0.1667, 0.3333, 0.0667], ["N", 0.3333, 0.6667, 0.0667], ["N", 0.3333, 0.1667, 0.0667], ["N", 0.5, 0.5, 0.0667], ["N", 0.6667, 0.8333, 0.0667], ["N", 0.5, 0.0, 0.0667], ["N", 0.6667, 0.3333, 0.0667], ["N", 0.8333, 0.6667, 0.0667], ["N", 0.8333, 0.1667, 0.0667], ["Ga", 0.0, 0.5, 0.1071], ["Ga", 0.1667, 0.8333, 0.1071], ["Ga", 0.0, 0.0, 0.1071], ["Ga", 0.1667, 0.3333, 0.1071], ["Ga", 0.3333, 0.6667, 0.1071], ["Ga", 0.3333, 0.1667, 0.1071], ["Ga", 0.5, 0.5, 0.1071], ["Ga", 0.6667, 0.8333, 0.1071], ["Ga", 0.5, 0.0, 0.1071], ["Ga", 0.6667, 0.3333, 0.1071], ["Ga", 0.8333, 0.6667, 0.1071], ["Ga", 0.8333, 0.1667, 0.1071], ["N", 0.1667, 0.6667, 0.1203], ["N", 0.3333, 1.0, 0.1203], ["N", 0.1667, 0.1667, 0.1203], ["N", 0.3333, 0.5, 0.1203], ["N", 0.5, 0.8333, 0.1203], ["N", 0.5, 0.3333, 0.1203], ["N", 0.6667, 0.6667, 0.1203], ["N", 0.8333, 1.0, 0.1203], ["N", 0.6667, 0.1667, 0.1203], ["N", 0.8333, 0.5, 0.1203], ["N", 0.0, 0.8333, 0.1203], ["N", 1.0, 0.3333, 0.1203], ["Ga", 0.1667, 0.6667, 0.1606], ["Ga", 0.3333, 1.0, 0.1606], ["Ga", 0.1667, 0.1667, 0.1606], ["Ga", 0.3333, 0.5, 0.1606], ["Ga", 0.5, 0.8333, 0.1606], ["Ga", 0.5, 0.3333, 0.1606], ["Ga", 0.6667, 0.6667, 0.1606], ["Ga", 0.8333, 1.0, 0.1606], ["Ga", 0.6667, 0.1667, 0.1606], ["Ga", 0.8333, 0.5, 0.1606], ["Ga", 0.0, 0.8333, 0.1606], ["Ga", 1.0, 0.3333, 0.1606], ["N", 0.0, 0.5, 0.1738], ["N", 0.1667, 0.8333, 0.1738], ["N", 0.0, 0.0, 0.1738], ["N", 0.1667, 0.3333, 0.1738], ["N", 0.3333, 0.6667, 0.1738], ["N", 0.3333, 0.1667, 0.1738], ["N", 0.5, 0.5, 0.1738], ["N", 0.6667, 0.8333, 0.1738], ["N", 0.5, 0.0, 0.1738], ["N", 0.6667, 0.3333, 0.1738], ["N", 0.8333, 0.6667, 0.1738], ["N", 0.8333, 0.1667, 0.1738], ["Ga", 0.0, 0.5, 0.2142], ["Ga", 0.1667, 0.8333, 0.2142], ["Ga", 0.0, 0.0, 0.2142], ["Ga", 0.1667, 0.3333, 0.2142], ["Ga", 0.3333, 0.6667, 0.2142], ["Ga", 0.3333, 0.1667, 0.2142], ["Ga", 0.5, 0.5, 0.2142], ["Ga", 0.6667, 0.8333, 0.2142], ["Ga", 0.5, 0.0, 0.2142], ["Ga", 0.6667, 0.3333, 0.2142], ["Ga", 0.8333, 0.6667, 0.2142], ["Ga", 0.8333, 0.1667, 0.2142], ["N", 0.1667, 0.6667, 0.2274], ["N", 0.3333, 1.0, 0.2274], ["N", 0.1667, 0.1667, 0.2274], ["N", 0.3333, 0.5, 0.2274], ["N", 0.5, 0.8333, 0.2274], ["N", 0.5, 0.3333, 0.2274], ["N", 0.6667, 0.6667, 0.2274], ["N", 0.8333, 1.0, 0.2274], ["N", 0.6667, 0.1667, 0.2274], ["N", 0.8333, 0.5, 0.2274], ["N", 0.0, 0.8333, 0.2274], ["N", 1.0, 0.3333, 0.2274], ["H", 0.3333, 1.0, 0.2484], ["H", 0.1667, 0.1667, 0.2484], ["H", 0.3333, 0.5, 0.2484], ["H", 0.5, 0.8333, 0.2484], ["H", 0.6667, 0.6667, 0.2484], ["H", 0.6667, 0.1667, 0.2484], ["H", 0.8333, 0.5, 0.2484], ["H", 0.0, 0.8333, 0.2484], ["H", 1.0, 0.3333, 0.2484], ["O", 0.8296, 0.1234, 0.9617], ["Ga", 0.763, 0.0566, 0.7531], ["Ga", 0.0263, 0.3455, 0.8402], ["Ga", 0.1985, 0.5034, 0.7332], ["O", 0.8001, 0.635, 0.7738], ["N", 0.2599, 0.0893, 0.8332], ["Ga", 0.8611, 0.6614, 0.8848], ["Ga", 0.2694, 0.2416, 0.7329], ["Ga", 0.1443, 0.5182, 0.6362], ["N", 0.1732, 0.3591, 0.6227], ["O", 0.3606, 0.0419, 0.7807], ["N", 0.0188, 0.9301, 0.8042], ["O", 0.6862, 0.3374, 0.6211], ["O", 0.0443, 0.3891, 0.7109], ["Ga", 0.7388, 0.3286, 0.8568], ["Ga", 0.3015, 0.8089, 0.6334], ["Ga", 0.1096, 0.1531, 0.6354], ["O", 0.0437, 0.0278, 0.9601], ["N", 0.5057, 0.964, 0.9634], ["Ga", 0.5147, 0.123, 0.9483], ["Ga", 0.9979, 0.6686, 0.9471], ["O", 0.495, 0.3145, 0.8032], ["Ga", 0.675, 0.1204, 0.6981], ["N", 0.2521, 0.699, 0.7424], ["N", 0.4239, 0.2147, 0.7295], ["N", 0.0117, 0.7606, 0.8578], ["Ga", 0.0897, 0.9636, 0.6913], ["O", 0.5625, 0.853, 0.9187], ["Ga", 0.2217, 0.6549, 0.7822], ["Ga", 0.4023, 0.0352, 0.8368], ["O", 0.497, 0.7123, 0.7118], ["Ga", 0.4565, 0.596, 0.8194], ["Ga", 0.6717, 0.4863, 0.8008], ["Ga", 0.6998, 0.0342, 0.8436], ["O", 0.4116, 0.6247, 0.8565], ["Ga", 0.4821, 0.3398, 0.9494], ["Ga", 0.6745, 0.6797, 0.6314], ["N", 0.2056, 0.8945, 0.7001], ["O", 0.9427, 0.0114, 0.8535], ["Ga", 0.0072, 0.1679, 0.9458], ["O", 0.692, 0.8183, 0.9635], ["O", 0.9467, 0.5839, 0.725], ["O", 0.5054, 0.9914, 0.7134], ["N", 0.7515, 0.4676, 0.8798], ["Ga", 0.8771, 0.2243, 0.6481], ["O", 0.4257, 0.3865, 0.8646], ["O", 0.1534, 0.4623, 0.7718], ["Ga", 0.0021, 0.2036, 0.7025], ["O", 0.7356, 0.3102, 0.7052], ["N", 0.4796, 0.9832, 0.6213], ["O", 0.0638, 0.8582, 0.7518], ["Ga", 0.5665, 0.3298, 0.7011], ["N", 0.6414, 0.5205, 0.713], ["Ga", 0.1251, 0.7596, 0.7274], ["Ga", 0.7795, 0.6626, 0.6897], ["N", 0.6861, 0.6594, 0.9028], ["Ga", 0.9698, 0.9473, 0.738], ["O", 0.8305, 0.6618, 0.9612], ["Ga", 0.4678, 0.9127, 0.892], ["Ga", 0.956, 0.1456, 0.8773], ["O", 0.6648, 0.6935, 0.6676], ["Ga", 0.5497, 0.7169, 0.8928], ["Ga", 0.6484, 0.9766, 0.6312], ["O", 0.9999, 0.5215, 0.6138], ["O", 0.0246, 0.2191, 0.8119], ["O", 0.8177, 0.191, 0.7787], ["Ga", 0.9165, 0.4557, 0.6952], ["O", 0.8142, 0.1016, 0.7166], ["N", 0.3561, 0.1502, 0.9598], ["O", 0.0935, 0.991, 0.655], ["O", 0.5785, 0.9168, 0.7601], ["O", 0.8745, 0.9843, 0.764], ["O", 0.2137, 0.2045, 0.7715], ["Ga", 0.3026, 0.4501, 0.877], ["O", 0.5177, 0.5235, 0.616], ["Ga", 0.9907, 0.6048, 0.8323], ["N", 0.8428, 0.6794, 0.6191], ["O", 0.4752, 0.318, 0.9121], ["O", 0.5172, 0.085, 0.9109], ["O", 0.9961, 0.0021, 0.6117], ["Ga", 0.487, 0.2195, 0.7673], ["O", 0.305, 0.2145, 0.6196], ["N", 0.3278, 0.8719, 0.8608], ["N", 0.8071, 0.4385, 0.821], ["O", 0.1691, 0.3343, 0.9593], ["Ga", 0.1896, 0.0031, 0.9433], ["O", 0.6204, 0.6034, 0.8175], ["O", 0.5567, 0.0382, 0.8202], ["O", 0.8178, 0.1344, 0.6142], ["Ga", 0.5592, 0.1636, 0.6444], ["O", 0.2949, 0.7937, 0.9111], ["Ga", 0.7623, 0.5199, 0.7425], ["O", 0.9047, 0.8357, 0.7053], ["O", 0.9508, 0.4058, 0.6589], ["Ga", 0.4474, 0.8184, 0.7306], ["O", 0.2307, 0.0165, 0.9037], ["Ga", 0.7919, 0.3281, 0.7892], ["Ga", 0.1748, 0.3281, 0.7897], ["Ga", 0.335, 0.5107, 0.9441], ["Ga", 0.9744, 0.7684, 0.784], ["Ga", 0.2964, 0.6999, 0.8436], ["Ga", 0.0595, 0.9435, 0.8432], ["Ga", 0.4166, 0.1553, 0.8925], ["O", 0.9375, 0.1045, 0.9128], ["Ga", 0.6786, 0.6628, 0.9432], ["Ga", 0.9102, 0.0218, 0.804], ["N", 0.4736, 0.1883, 0.6746], ["N", 0.1704, 0.8338, 0.9603], ["Ga", 0.1695, 0.8241, 0.8872], ["O", 0.6342, 0.3078, 0.961], ["N", 0.6789, 0.3639, 0.7663], ["O", 0.6615, 0.8307, 0.6157], ["N", 0.1133, 0.5404, 0.8409], ["Ga", 0.2115, 0.0547, 0.7931], ["O", 0.1258, 0.3108, 0.8685], ["O", 0.9965, 0.1731, 0.6644], ["Ga", 0.3266, 0.8079, 0.948], ["O", 0.5991, 0.8956, 0.8691], ["Ga", 0.3782, 0.0539, 0.7036], ["O", 0.3081, 0.6644, 0.6136], ["O", 0.0803, 0.6891, 0.7967], ["N", 0.0951, 0.1107, 0.716], ["O", 0.317, 0.43, 0.7282], ["N", 0.3848, 0.719, 0.806], ["O", 0.3855, 0.4304, 0.6727], ["Ga", 0.5868, 0.4647, 0.8878], ["Ga", 0.8522, 0.511, 0.6351], ["N", 0.5026, 0.5105, 0.9606], ["O", 0.2058, 0.6721, 0.6594], ["Ga", 0.6656, 0.9568, 0.9477], ["O", 0.0056, 0.7223, 0.9113], ["O", 0.1648, 0.8421, 0.6152], ["O", 0.3102, 0.4091, 0.8165], ["O", 0.9954, 0.5163, 0.961], ["Ga", 0.3607, 0.3981, 0.6364], ["Ga", 0.3744, 0.2895, 0.8315], ["Ga", 0.0121, 0.8544, 0.6281], ["N", 0.6919, 0.1055, 0.6604], ["Ga", 0.5451, 0.8954, 0.7973], ["O", 0.5242, 0.1923, 0.8602], ["O", 0.8606, 0.5685, 0.6716], ["N", 0.3787, 0.553, 0.908], ["Ga", 0.4786, 0.5479, 0.702], ["N", 0.8378, 0.2164, 0.8565], ["O", 0.3256, 0.6529, 0.9639], ["O", 0.723, 0.9412, 0.8135]]}, "definitions": "The barrier for holes is the channel's valence edge less the insulator's, and that for electrons is the insulator's conduction edge less the channel's. By our own rule, the glass's valence edge passes over one filled level for every 20 anions, which in oxides usually puts it 0.2 to 0.7 eV under the highest, and with nitrogen can put it further. Its conduction edge passes over up to as many empty levels that are spread over fewer than ten atoms.", "run_times": ["r²SCAN and HSE06 on the channel's crystal (4 atoms): 11 s on 16 vCPUs (Intel Xeon).", "melt, quench and vibrations of the glass with PET-MAD, 6 runs (129 atoms): 2,944 to 3,300 s each on 4 vCPUs (AMD EPYC).", "r²SCAN relaxation of the glass in the DFT code, 6 runs (129 atoms): 248 to 1,184 s each on 16 vCPUs (Intel Xeon).", "levels of the glass in the DFT code, once with HSE06 and twice with dielectric-dependent PBE0, 6 runs (129 atoms): 490 to 1,210 s each on 16 vCPUs (AMD EPYC, Intel Xeon).", "melt and quench of the insulator on the channel with PET-MAD, 10 runs (314 atoms): 1,257 to 2,028 s each on 16 vCPUs (AMD EPYC, Intel Xeon).", "r²SCAN relaxation of the stack in the DFT code, 10 runs (404 atoms): 375 to 792 s each on 16 vCPUs (AMD EPYC, Intel Xeon)."]}